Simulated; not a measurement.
{"formula": "MgZn2Te3", "space_group": "Cc", "property": "point defect", "of": {"defect": "Te vacancy", "site": ["Te", "4a", 0.3702, 0.2424, 0.6284]}, "method": {"name": "HSE06 supercell at one k-point, with the atoms held where r²SCAN+rVV10 left them after a search in PBEsol, and corrected for its size", "program": "VASP 6.6.1, with our DFT code for the band gap and the permittivities, and pydefect 0.10.1 for the correction", "known_error": "Seven anion vacancies' levels were 0.5 eV from measured ones on average."}, "notes": ["Charges from +2 to 0 were calculated, in a supercell of 48 atoms whose images lie 11.6 Å apart. There, at one mean-value k-point, away from Γ, VASP relaxed nine defect structures with PBEsol, and then, with r²SCAN+rVV10, the best at each charge that the defect held. A relaxation stops, often at its first step in the second functional, once it is predicted to gain under 4 meV more in the first or 8 meV in the second, and that gain is counted. One that runs out of steps may have up to 50 meV left. The size correction (after Kumagai and Oba) uses a static permittivity of 9.2 to 9.3 by axis. Of three sites it is on the one that is lowest at a charge of +2, by 0.02 and 0.15 eV in PBEsol. Its other charges were started only there, and on another site its levels may differ.", "Only the nearest neighbours are listed, so longer bonds may be left out.", "The remaining notes are on the crystal's structure and ground state.", "The gap in r²SCAN+rVV10 is typically 20 to 30% too narrow, by our tests.", "With spin–orbit coupling a gap in r²SCAN+rVV10 is usually too narrow, so it needn't be nearer the real one than the gap without."], "caution": "Some of these results are doubtful; see the notes after them.", "values": {"host_band_gap_eV": 2.59, "stable_charges": [2, 0], "further_charges_may_be_stable": true, "transition_levels": [{"charges": "+2/0", "above_valence_band_eV": 1.25, "below_conduction_band_eV": 1.34}]}, "structure": {"cell": {"a": 7.594, "b": 13.187, "c": 7.57, "beta": 109.24}, "sites": [["Mg", "4a", 0, 0.0854, 0], ["Zn", "4a", 0.0005, 0.2537, 0.4993], ["Zn", "4a", 0.0011, 0.417, -0.0005], ["Te", "4a", 0.3681, 0.4094, 0.1139], ["Te", "4a", 0.3702, 0.2424, 0.6284], ["Te", "4a", 0.3875, 0.082, 0.1295]], "relaxed_in": "r²SCAN+rVV10", "starting_structure": "a calculated one from the Alexandria database"}, "ground_state": {"method": "r²SCAN+rVV10", "program": "our DFT code", "energy_above_hull_meV_per_atom": 15, "magnetic_order": "none"}, "notes_on_the_results": {"notes": ["VASP then ran HSE06 on three of the defect's structures and on the perfect cell, with the atoms held. Those are the states that were stable in r²SCAN or might become so, and the hybrid hasn't tested any other charge. The valence-band top is the perfect cell's highest level, moved by r²SCAN's step from its k-point to the true top, and the gap of 2.6 eV is HSE06's by our DFT code. These values leave out spin–orbit coupling, which narrows the ground state's gap by 0.25 eV.", "As the Fermi level rises through the gap, the defect's charge seems to go from +2 to 0. (+2/0) lies 1.25 eV above the valence-band top and 1.34 eV below the conduction-band bottom. It takes more than one electron at once (negative U), and there the charge +1 lies 0.34 eV higher. No negative state was found to be stable in the gap.", "Counting from the valence-band top, the study from r²SCAN+rVV10's energies, in the same gap, has (+2/0) at 1.14 eV.", "At a charge of +2, its 3 nearest Zn (at first 2.65 Å away) move about 0.65 Å outwards, and its nearest Mg (at first 2.78 Å away) moves about 0.55 Å outwards. At a charge of 0, one Zn atom nearby moves 1.0 Å towards the site, and then has 1 Mg at 2.76 Å and 3 Te at 2.84 to 2.96 Å, while 2 other Zn atoms move 0.5 to 0.6 Å away from the site.", "No run was made at a negative charge, since the search stops where PBEsol shows no level of the defect's own for more electrons, so such a state isn't ruled out.", "The study in r²SCAN has these doubts, which the hybrid hasn't tested. With the Fermi level at the conduction-band bottom, Zn on Te's site and a distant vacancy of Zn together cost 2.3 eV less, so there this vacancy may turn into such a pair. A separate search, for the crystal's doping limits, found this defect lower, with a formation energy at the valence-band top of 4.38 eV at a charge of −1, 6.12 eV at −2 and 9.07 eV at −3, though perhaps on another site. So a stable charge or a level may be missing or wrong here.", "HSE06 often makes so wide a gap too narrow, by a few tenths of an eV or, in the widest, by over 2 eV, so levels may lie further from one edge or both than is given, and one just inside the true gap may be missed."]}, "run_times": {"this_property": ["Our DFT code, r²SCAN single point, 2 runs (12 atoms): 14 s (3×3×3 k-mesh) and 23 s (5×5×5 k-mesh) on 4 vCPUs.", "Our DFT code, r²SCAN single point with band energies, 3 runs (12 atoms): from 13 s (3×3×3 k-mesh, bands at 5 k-points) to 76 s (4×4×4 k-mesh, bands at 4 k-points) on 4 vCPUs, summing to 1.9 min.", "Our DFT code, HSE06 single point with band energies (12 atoms, 3×3×3 k-mesh, bands at 3 k-points): 2.2 min on 16 vCPUs (AMD EPYC).", "Our DFT code, r²SCAN DFPT Γ-point phonons, permittivity and Born charges with their ground state (12 atoms, 36 k-points, 6×6×6 k-mesh for the density and further k-points of its own for the field's response): 9 s on one H100 GPU.", "pydefect, finite-size charge corrections, 10 runs: 2 s each on 4 vCPUs, summing to 20 s.", "Its runs, timed or not, include those on the perfect crystal, and the semilocal search for the defect's structures."]}}